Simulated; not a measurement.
{"material": "amorphous Fe₇₄B₁₅Hf₁₁", "nominal_atomic_percent": {"B": 15.0, "Fe": 74.0, "Hf": 11.0}, "how_its_cells_were_made": "The learned potential PET-OMat-S 1.0 cooled 4 melts of about 100 atoms (starting temperature 3200 to 3800 K) at 89 to 100 K/ps, with its pressure corrected to DFT's, to 45% of their starting temperature, and then to 300 K in a few ps. VASP, in r²SCAN at one k-point, with collinear spin from a ferromagnetic start, then relaxed each glass's atoms and volume at 0 K. So fast a quench leaves more disorder than a real glass has, and the composition may really crystallise or unmix.", "cell": "Number 4 of 4. One cell's values scatter about the glass's.", "atoms_in_the_cell": {"B": 16, "Fe": 76, "Hf": 11}, "structure": {"method": "A learned potential's quench, relaxed in r²SCAN by VASP.", "cubic_cell_side_angstrom": 10.683, "positions_angstrom": {"B": [[0.44, 4.92, 4.3], [5.6, 8.82, 4.23], [1.72, 6.95, 1.71], [5.41, 5.66, 2.62], [7.69, 4.4, 0.61], [4.15, 8.67, 5.1], [0.55, 6.41, 7.27], [7.71, 1.1, 6.51], [9.95, 3.23, 7.72], [7.89, 0.27, 9.43], [5.07, 7.91, 10.55], [4.21, 5.4, 7.96], [4.71, 10.64, 9.03], [6.98, 9.18, 3.25], [8.91, 6.69, 3.72], [1.78, 7.47, 6.68]], "Fe": [[0.75, 0.32, 7.76], [8.54, 8.62, 4.66], [10.61, 6.66, 5.13], [2.71, 7.74, 10.68], [2.04, 5.9, 3.48], [0.71, 4.61, 8.37], [3.51, 0.93, 7.42], [7.91, 1.91, 4.51], [6.36, 9.44, 9.52], [5.2, 10.31, 2.79], [3.09, 4.21, 9.24], [4.0, 8.6, 8.83], [10.42, 5.94, 2.47], [0.22, 0.23, 10.16], [3.83, 1.27, 1.51], [9.6, 3.78, 1.24], [9.86, 2.11, 5.95], [8.12, 7.78, 9.97], [2.53, 10.41, 9.52], [5.78, 4.23, 9.05], [9.26, 10.43, 6.2], [4.01, 7.25, 6.78], [8.54, 8.03, 2.08], [3.46, 2.56, 5.29], [9.98, 2.1, 3.01], [6.46, 8.83, 1.22], [8.13, 0.16, 2.72], [8.55, 9.85, 0.39], [2.34, 9.89, 3.87], [6.38, 6.4, 0.71], [6.67, 7.14, 3.39], [2.39, 7.69, 4.84], [7.7, 5.29, 2.46], [1.16, 3.83, 2.57], [3.74, 3.99, 3.37], [5.15, 9.7, 7.0], [2.75, 9.47, 6.59], [6.83, 10.45, 5.01], [4.42, 1.95, 9.74], [0.45, 9.05, 5.9], [3.45, 5.59, 1.55], [2.15, 10.08, 1.35], [7.47, 9.76, 7.49], [4.16, 0.25, 4.93], [9.05, 6.1, 0.63], [1.03, 3.04, 4.78], [9.5, 9.55, 8.79], [6.31, 4.15, 4.1], [2.34, 6.51, 8.53], [7.65, 2.77, 2.22], [7.51, 2.73, 9.98], [7.72, 5.92, 5.3], [2.86, 3.3, 0.89], [9.07, 1.45, 0.6], [10.38, 6.73, 9.12], [4.57, 6.35, 4.47], [2.22, 1.6, 3.21], [6.28, 1.21, 8.28], [4.31, 9.81, 0.32], [6.31, 7.83, 5.89], [1.1, 8.58, 8.4], [0.91, 1.94, 1.06], [4.36, 3.19, 7.47], [10.43, 0.21, 4.25], [5.35, 5.05, 6.24], [5.73, 1.81, 5.94], [5.57, 1.89, 3.37], [1.67, 0.78, 5.59], [4.29, 6.07, 10.02], [10.53, 10.56, 1.9], [9.13, 4.19, 4.11], [2.02, 2.11, 9.46], [1.41, 2.68, 7.16], [9.01, 1.4, 8.19], [10.45, 2.73, 9.66], [10.19, 4.66, 6.29]], "Hf": [[8.69, 4.87, 9.14], [9.01, 7.52, 7.11], [7.56, 3.53, 6.78], [6.19, 6.92, 8.35], [3.95, 7.97, 2.43], [0.13, 8.3, 0.34], [0.33, 8.34, 3.26], [1.0, 5.16, 0.17], [5.43, 3.77, 1.06], [6.37, 0.83, 0.61], [2.41, 5.11, 6.1]]}}, "density": {"method": "The volume that VASP's r²SCAN gave after the learned potential's quench.", "known_error": "Against 31 measured amorphous metals it was 3% high on average, and its root-mean-square error in a change was 9%.", "g_per_cm3": 8.69}}